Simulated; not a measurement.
{"formula": "Ca6Au5Bi", "space_group": "Cmmm", "property": "plasma frequency and Fermi velocity", "method": {"name": "r²SCAN", "program": "The DFT code and BoltzTraP2 26.3.1", "known_error": "In our tests on 28 metals, its plasma frequencies missed the measured ones by 13% in the median and were mostly too high, most of all in the magnets Fe and FeSn, at 1.7 and 2.6 times the measured."}, "notes": ["BoltzTraP2 interpolated the bands from 2169 irreducible k-points. The sums over the Fermi surface are at 300 K, without spin–orbit coupling. The plasma frequency is Drude's, unscreened. All electrons are taken to have one mean free path λ, which isn't calculated. Correlations that make electrons heavier are left out."], "values": {"plasma_frequency_eV": 3.93, "rms_fermi_velocity_1e5_m_per_s": 5.45, "resistivity_times_mean_free_path_1e-16_ohm_m2": 19.1, "lowest_plasma_frequency_eV": 3.35, "highest_plasma_frequency_eV": 4.5, "resistivity_times_mean_free_path_along_best_axis_1e-16_ohm_m2": 14.9, "resistivity_times_mean_free_path_along_worst_axis_1e-16_ohm_m2": 25.7}, "structure": {"cell": {"a": 5.134, "b": 15.578, "c": 7.406}, "sites": [["Ca", "4k", 0, 0, 0.2371], ["Ca", "8n", 0, 0.3298, 0.2427], ["Au", "2b", 0.5, 0, 0], ["Au", "4i", 0, 0.1657, 0], ["Au", "4j", 0, 0.1717, 0.5], ["Bi", "2c", 0.5, 0, 0.5]], "relaxed_in": "r²SCAN", "starting_structure": "a calculated one from the Alexandria database"}, "ground_state": {"method": "r²SCAN", "program": "dft", "energy_above_hull_meV_per_atom": 52, "magnetic_order": "none"}, "notes_on_the_results": {"notes": ["The plasma frequency is 4.50 eV along c, 3.87 along a and 3.35 along b, with a root mean square of 3.93. On their own k-mesh, these sums have 0.49 states per eV and atom at the Fermi level.", "The resistivity times λ is 14.9 × 10⁻¹⁶ Ω m² along c, 19.5 along a and 25.7 along b, with a harmonic mean of 19.1."]}, "run_times": {"this_property": ["r²SCAN single point with band energies, 10 runs (12 atoms, 160 k-points): from 13 s (bands at 60 k-points) to 52 s (bands at 1,084 k-points) on 16 vCPUs (AMD EPYC), summing to 5.4 min.", "BoltzTraP2, band interpolation and Boltzmann transport, 5 runs (12 atoms, 5 bands): from 5 s (60 irreducible k-points) to 27 s (2,169 irreducible k-points) on 4 vCPUs (Intel Xeon), summing to 54 s.", "Together these used 90 vCPU-minutes."]}}